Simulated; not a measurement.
{"formula": "CuHg2GaTe4", "space_group": "I-4", "property": "surface energy and work function", "of": {"face": "(0 0 1)", "terminations": ["CuHg, with 2 Te at 1.50 Å beneath it as cut", "2 Te, with HgGa at 1.59 Å beneath it as cut"]}, "method": {"name": "r²SCAN+rVV10 on a slab", "program": "dft", "known_error": "In our r²SCAN tests, work functions were 0.2 eV too low on average and up to 0.7 (37 faces of 16 crystals), and five elements' mean surface energies within 21% of measurement; compounds' are untested."}, "notes": ["The surface stress is rough: in our test on one face of a metal, it went from 0.8 to 1.9 N/m with the mesh and the thickness.", "The cut breaks 5.1 Cu–Te (2.55 Å) and 5.1 Hg–Te (2.82 Å) bonds per nm², for the two new faces together.", "The slab's two sides differ, so its energy and stress are their means, and any pair of numbers is in the order of the terminations.", "The slab is bare and stoichiometric. A learned potential (PET-OMat) chose its cut and starting positions, from which r²SCAN+rVV10 relaxed it, with its middle held. A reconstruction may have been missed, and no other thickness was tried.", "The values leave out spin–orbit coupling.", "The remaining notes are on the crystal's structure and ground state.", "r²SCAN+rVV10 puts Cu's and Ag's filled d levels too high, so such a compound's gap is typically 0.6 to 1.1 eV too narrow, and can close."], "caution": "Some of these results are doubtful; see the notes after them.", "structure": {"cell": {"a": 6.289, "c": 12.348}, "sites": [["Cu", "2a", 0, 0, 0], ["Hg", "2b", 0, 0, 0.5], ["Hg", "2c", 0, 0.5, 0.25], ["Ga", "2d", 0, 0.5, 0.75], ["Te", "8g", 0.2179, 0.2454, 0.8784]], "relaxed_in": "r²SCAN+rVV10", "starting_structure": "a calculated one from the Alexandria database", "slab": {"atoms": 24, "thickness_A": 18.5, "surface_cell": {"a": 6.29, "b": 6.29, "gamma": 90.0}}}, "values": {"mean_surface_energy_J_per_m2": 0.68, "work_function_eV": [5.71, 4.52], "mean_tensile_surface_stress_averaged_over_directions_N_per_m": 0.8, "outer_atoms_move_out_from_slab_middle_A": [{"Cu": -1.42, "Hg": 1.66}, {"Te": 0.0}]}, "ground_state": {"method": "r²SCAN+rVV10", "program": "dft", "energy_above_hull_meV_per_atom": 0, "magnetic_order": "none"}, "notes_on_the_results": {"notes": ["Relaxing moves Hg atoms by up to 1.7 Å, so the values are of a face that has rearranged, and may no longer end as it was cut.", "Another cut of this face gives 0.54 J/m², as the mean of its two sides."]}, "run_times": {"this_property": ["The learned potential PET-OMat, first guess at the structure, which DFT may not use (8 atoms): 12 s on 4 vCPUs (AMD EPYC).", "The learned potential PET-OMat, screening and relaxations of candidate slabs, 3 runs (at most 112 atoms): from 57 s (1 face) to 7.5 min (14 faces) on 16 vCPUs (AMD EPYC), summing to 10 min.", "r²SCAN+rVV10 relaxation in a fixed cell, 5 runs (cell with vacuum): from 91 s (24 atoms, 36 k-points, 6 steps) to 9.1 min (80 atoms, 12 k-points, 7 steps) on 16 vCPUs (AMD EPYC), summing to 19 min.", "r²SCAN+rVV10 single point, 10 runs: from 40 s (8 atoms, 960 k-points) to 5.7 min (80 atoms, 18 k-points, cell with vacuum) on 16 vCPUs, summing to 25 min.", "r²SCAN+rVV10 single point with band energies, 4 runs (cell with vacuum): from 1.9 min (24 atoms, 64 k-points, bands at 20 k-points) to 8.8 min (80 atoms, 18 k-points, bands at 11 k-points) on 16 vCPUs, summing to 23 min.", "Together these used 21 vCPU-hours.", "These runs were for 5 cuts of its faces together."]}}